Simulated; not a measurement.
{"formula": "BaRhAl2", "space_group": "Cmcm", "property": "plasma frequency and Fermi velocity", "method": {"name": "r²SCAN", "program": "The DFT code and BoltzTraP2 26.3.1", "known_error": "In our tests on 28 metals, its plasma frequencies missed the measured ones by 13% in the median and were mostly too high, most of all in the magnets Fe and FeSn, at 1.7 and 2.6 times the measured."}, "notes": ["BoltzTraP2 interpolated the bands from 509 irreducible k-points. The sums over the Fermi surface are at 300 K, without spin–orbit coupling. The plasma frequency is Drude's, unscreened. All electrons are taken to have one mean free path λ, which isn't calculated. Correlations that make electrons heavier are left out."], "structure": {"cell": {"a": 4.28, "b": 12.215, "c": 7.319}, "sites": [["Ba", "4c", 0, 0.0409, 0.25], ["Rh", "4c", 0, 0.7844, 0.25], ["Al", "8f", 0, 0.3052, 0.0635]], "relaxed_in": "r²SCAN", "starting_structure": "a calculated one from the Alexandria database"}, "values": {"plasma_frequency_eV": 3.64, "rms_fermi_velocity_1e5_m_per_s": 4.96, "resistivity_times_mean_free_path_1e-16_ohm_m2": 20.7, "lowest_plasma_frequency_eV": 2.31, "highest_plasma_frequency_eV": 4.31, "resistivity_times_mean_free_path_along_best_axis_1e-16_ohm_m2": 16.5, "resistivity_times_mean_free_path_along_worst_axis_1e-16_ohm_m2": 39.3}, "ground_state": {"method": "r²SCAN", "program": "dft", "energy_above_hull_meV_per_atom": 61, "magnetic_order": "none"}, "notes_on_the_results": {"notes": ["The plasma frequency is 4.31 eV along a, 3.97 along c and 2.31 along b, with a root mean square of 3.64. On their own k-mesh, these sums have 0.49 states per eV and atom at the Fermi level.", "The resistivity times λ is 16.5 × 10⁻¹⁶ Ω m² along a, 17.1 along c and 39.3 along b, with a harmonic mean of 20.7."]}, "run_times": {"this_property": ["r²SCAN single point with band energies (8 atoms, 240 k-points, bands at 83 k-points): 11 s on 4 vCPUs (AMD EPYC).", "r²SCAN single point with band energies, 4 runs (8 atoms, 240 k-points): from 8 s (bands at 320 k-points) to 12 s (bands at 509 k-points) on 16 vCPUs, summing to 39 s.", "BoltzTraP2, band interpolation and Boltzmann transport, 3 runs (8 atoms, 6 bands): from 3 s (83 irreducible k-points) to 5 s (509 irreducible k-points) on 4 vCPUs (AMD EPYC), summing to 12 s.", "Together these used 12 vCPU-minutes."]}}